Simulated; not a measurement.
{"property": "binding energies and charge levels of a defect pair", "host": "wurtzite GaN", "formula": "GaN", "space_group": "P6_3mc", "defect": "F on a site of N next to Zn on a site of Ga", "symbol": "F_N–Zn_Ga", "method": "The defects' values and the gaps are calculated by DFT, and not measured. The main ones are the hybrid HSE06's, with r²SCAN's beside them where those were obtained. The program is the DFT code, a plane-wave PAW code, at 420 eV, with one mean-value k-point in each supercell. In every functional the cell is held at r²SCAN's lattice, and the host's sites and the distances between them are r²SCAN's. At each charge r²SCAN relaxed many starts in the small cell (sites, bonds made or broken, spins and random moves), and the best of those in the main cell. HSE06 then relaxed the best few at the charges that might be stable, with further starts where a carrier might settle on one atom. Charged cells have Kumagai and Oba's correction (Phys. Rev. B 89, 195205), by our own code, with the static permittivity. Band edges are the perfect crystal's in the same functional, a hybrid's from a coarse mesh plus r²SCAN's change to a fine one, and they aren't shifted to the measured gap. As a check of the size, r²SCAN's lowest structures were relaxed again in the large cell. There is no spin–orbit coupling, dispersion term or vibrational energy. Each run's spin is collinear and fixed. Open shells with no net spin were tried only on dangling bonds in a covalent crystal, or where some moments had turned over by themselves. Holes on separate anions were mostly tried only with parallel spins, so their net spin is undecided.", "known_error": "Against 60 measured levels of pairs, most of them in Si and none a deep one in an oxide, this method's HSE06 missed by 0.09 eV on average and by at most 0.42, so close levels or spins may be in the wrong order, and 14 of the 60 came out metastable or at or beyond a band's edge. Against 18 measured binding energies HSE06 missed by 0.21 eV on average and by at most 0.74, nearly always binding too strongly. Other functionals' values weren't checked against measurements. Levels in wide-gap oxides and nitrides are probably less sure, since they move with the share of exact exchange. The large cell moved about 95% of r²SCAN's levels and bindings by 0.09 eV or less, though it tends to move a layered host's further. Searching 61 defects again, with three times the random moves, found a lower state in HSE06 for 5 of them, by 0.2 to 0.5 eV, and at 7 of 183 stable charges.", "definitions": "The two parts are nearest neighbours of their kinds of site, and an interstitial lies beside its partner or on an atom beside it. A binding energy is the separate parts' energy less the pair's, so it's positive where they attract. At a fixed charge the parts share it in the cheapest way that their counted states allow, which may leave a hole (h⁺) or an electron (e⁻) to the crystal. At a given Fermi level each has its own stable charge, and electrons come and go at that level. A neutral defect is the lowest of its neutral state and its charged ones with their carriers given to the crystal, at the band's edge or self-trapped. Each charge has the lowest sites, shape and spin that were found for it, so a level may join states on unlike sites. Levels are thermodynamic. Stable charges, structures and unlabelled values are HSE06's. A level at or just beyond an edge is of a localised state, and may lie inside the real gap, above all where HSE06's is too narrow. Another functional's values are for the same charges, from its own valence band, and may lie outside its own gap. They're left out where no such state was obtained in it, or its lowest isn't counted. A state isn't counted if a carrier has over 30% of its weight spread on the far half of the atoms, so shallow, hydrogen-like levels are missing, and such a donor or acceptor shows as charged across the gap. Nor is one in which the host breaks down at an extreme charge, by joining its anions with more holes than the parts bring or by further atoms leaving their sites, though most that have a milder charge's shape do count, as do most pairs with v_O at +2. Such states weren't searched in full. A state's energy is its cell's less the perfect cell's, with its electrons exchanged at the valence band's top and no reservoir for its atoms. Its nearest atoms are in Å from its middle. An atom's moment is the spin in its share of the cell, which can be a neighbour's dangling bond's. A small v is a vacancy.", "notes_with_values_in_HSE06_unless_they_name_another_method": [], "band_gap_eV": {"HSE06": 3.2, "r2SCAN": 2.35}, "binding_energies": {"at_fixed_charge": [{"reaction": "F_N(+2) + Zn_Ga(-1) → F_N–Zn_Ga(+1)", "binding_eV": {"HSE06": 1.54, "r2SCAN": 1.52, "r2SCAN_in_the_large_cell": 1.5}}, {"reaction": "F_N(0) + Zn_Ga(-1) → F_N–Zn_Ga(-1)", "binding_eV": {"HSE06": 0.6, "r2SCAN": 0.6, "r2SCAN_in_the_large_cell": 0.6}}], "by_fermi_level_in_HSE06": [{"fermi_level": "the valence band's top", "reaction": "F_N(+2) + Zn_Ga(0) + e⁻ → F_N–Zn_Ga(+1)", "binding_eV": {"HSE06": 1.2}}, {"fermi_level": "mid-gap", "reaction": "F_N(+2) + Zn_Ga(-1) → F_N–Zn_Ga(+1)", "binding_eV": {"HSE06": 1.54}}, {"fermi_level": "the conduction band's bottom", "reaction": "F_N(0) + Zn_Ga(-1) → F_N–Zn_Ga(-1)", "binding_eV": {"HSE06": 0.6}}], "between_neutral_defects_in_HSE06": {"binding_eV": {"HSE06": 3.37}, "with_their_carriers_in_the_crystal": ["F_N–Zn_Ga(+1)"]}, "further_apart_in_r2SCAN": {"charge": 1, "about": "Some pairings beyond nearest neighbours, on the nearest pair's kinds of site, each relaxed once at its spin, with no search. A negative energy means that it's bound more strongly.", "pairings": [{"sites_apart_Å": 3.23, "energy_above_the_nearest_pair_eV": {"r2SCAN": 0.66}}, {"sites_apart_Å": 3.73, "energy_above_the_nearest_pair_eV": {"r2SCAN": 0.76}}, {"sites_apart_Å": 3.74, "energy_above_the_nearest_pair_eV": {"r2SCAN": 0.77}}, {"sites_apart_Å": 4.54, "energy_above_the_nearest_pair_eV": {"r2SCAN": 0.78}}]}}, "stable_charges_in_HSE06": [1, -1], "charge_transition_levels": [{"transition": "(+1/-1)", "above_valence_band_eV": {"HSE06": 3.15, "r2SCAN": 2.55, "r2SCAN_in_the_large_cell": 2.54}, "below_conduction_band_in_HSE06_eV": 0.04}], "levels_of_metastable_charges_between": [{"transition": "(0/-1)", "above_valence_band_eV": {"HSE06": 2.9, "r2SCAN": 2.32}, "below_conduction_band_in_HSE06_eV": 0.29}], "parts_alone": {"F_N": {"stable_charges_in_HSE06": [2, 0], "charge_transition_levels": [{"transition": "(+2/0)", "above_valence_band_eV": {"HSE06": 2.68, "r2SCAN": 2.09, "r2SCAN_in_the_large_cell": 2.09}, "below_conduction_band_in_HSE06_eV": 0.51}], "levels_of_metastable_charges_between": [{"transition": "(+2/+1)", "above_valence_band_eV": {"HSE06": 2.89, "r2SCAN": 2.27, "r2SCAN_in_the_large_cell": 2.28}, "below_conduction_band_in_HSE06_eV": 0.31}, {"transition": "(+1/0)", "above_valence_band_eV": {"HSE06": 2.48, "r2SCAN": 1.91, "r2SCAN_in_the_large_cell": 1.91}, "below_conduction_band_in_HSE06_eV": 0.72}]}, "Zn_Ga": {"stable_charges_in_HSE06": [0, -1], "charge_transition_levels": [{"transition": "(0/-1)", "above_valence_band_eV": {"HSE06": 0.34, "r2SCAN": 0.2, "r2SCAN_in_the_large_cell": 0.19}, "below_conduction_band_in_HSE06_eV": 2.86}]}}, "states": [{"method": "HSE06", "charge": 1, "stable_for_fermi_levels_eV": [0.0, 3.15], "net_spin_μB": 0, "structure": "One F lies on a 4-fold site of N, with 3 Ga at 2.12 to 2.19 Å and 1 Zn at 2.44 Å. One Zn lies 0.30 Å from a 4-fold site of Ga, with 3 N at 1.95 Å and 1 F at 2.44 Å. Those two atoms are 2.44 Å apart.", "energy_eV": {"HSE06": 40.29}, "of_which_Kumagai_Oba_correction_eV": 0.138, "nearest_atoms": ["F 1.00 -0.58 -0.39", "Zn -1.00 0.58 0.39", "N -2.40 -0.53 -0.37", "N -0.74 2.35 -0.37", "N -0.75 0.43 2.33", "Ga 0.84 -2.55 0.37", "Ga 2.63 0.54 0.37", "Ga 0.84 -0.48 -2.58"], "next_state_found": {"method": "HSE06", "higher_by_eV": {"HSE06": 0.05}, "net_spin_μB": 0, "structure": "One F lies on a 4-fold site of N, with 3 Ga at 2.14 to 2.15 Å and 1 Zn at 2.44 Å. One Zn lies 0.31 Å from a 4-fold site of Ga, with 3 N at 1.95 Å and 1 F at 2.44 Å. Those two atoms are 2.44 Å apart."}}, {"method": "HSE06", "charge": 0, "stable_for_fermi_levels_eV": null, "net_spin_μB": 1, "structure": "One F lies 0.63 Å from a 4-fold site of N, with 2 Ga at 1.97 to 1.99 Å and 1 Zn at 2.20 Å. One Zn lies on a 4-fold site of Ga, with 3 N at 1.96 to 1.98 Å and 1 F at 2.20 Å. Those two atoms are 2.20 Å apart. Its largest moments, in μB, are 0.38 on Ga and 0.13 on F.", "energy_eV": {"HSE06": 43.695}, "of_which_Kumagai_Oba_correction_eV": 0}, {"method": "HSE06", "charge": -1, "stable_for_fermi_levels_eV": [3.15, 3.2], "net_spin_μB": 0, "structure": "One F lies between the sites, with 2 Ga at 1.88 to 2.15 Å and 1 Zn at 2.09 Å. One Zn lies on a 4-fold site of Ga, with 3 N at 1.97 to 1.99 Å and 1 F at 2.09 Å. A 4-fold site of N is empty, 1.06 Å from the F and 2.20 Å from the Zn. Those two atoms are 2.09 Å apart.", "energy_eV": {"HSE06": 46.599}, "of_which_Kumagai_Oba_correction_eV": 0.18, "nearest_atoms": ["F 0.47 0.22 -0.64", "Zn -1.13 0.42 0.68", "Ga 0.80 -2.29 0.66", "Ga 2.18 0.09 0.65", "Ga 0.63 -0.59 -2.33", "N -2.59 -0.66 -0.08", "N -0.93 0.28 2.64", "N -0.98 2.26 -0.06", "N -1.01 0.31 -2.75", "N 2.25 2.04 0.00"], "next_state_found": {"method": "HSE06", "higher_by_eV": {"HSE06": 0.1}, "net_spin_μB": 0, "structure": "One F lies between the sites, with 2 Ga at 1.89 to 2.16 Å and 1 Zn at 2.04 Å. One Zn lies 0.32 Å from a 4-fold site of Ga, with 3 N at 1.96 to 2.00 Å and 1 F at 2.04 Å. Those two atoms are 2.04 Å apart."}}], "search": {"charges_tried": [-3, -2, -1, 0, 1, 2, 3], "r2SCAN_relaxations_in_the_small_cell": 330, "r2SCAN_relaxations_in_the_main_cell": 31, "HSE06_relaxations": 10}, "host_crystal": {"lattice": "relaxed in r²SCAN", "primitive_cell_Å": ["3.1830 0.0000 0.0000", "-1.5915 2.7566 0.0000", "0.0000 0.0000 5.1833"], "atoms_Å": ["Ga 0.0000 1.8377 0.0001", "Ga 1.5915 0.9189 2.5917", "N 0.0000 1.8377 1.9530", "N 1.5915 0.9189 4.5447"], "static_permittivity_in_r2SCAN_xx_yy_zz": [9.6, 9.6, 10.6], "supercells": {"small": {"atoms": 72, "nearest_image_Å": 9.9}, "main": {"atoms": 156, "nearest_image_Å": 12.6, "matrix": [[3, -1, 1], [-2, -3, 2], [1, -2, -2]], "k_point": [0.23, 0.27, 0.25]}, "large": {"atoms": 312, "nearest_image_Å": 16.4}}}, "run_times": ["search of many r²SCAN relaxations, four at a time, in the small cell, 11 runs (72 atoms): 434 to 1,557 s each on 16 vCPUs (AMD EPYC, Intel Xeon).", "r²SCAN relaxation, in the main cell, 38 runs: 49 to 335 s each on 8 vCPUs (AMD EPYC, Intel Xeon).", "HSE06 band edges, in the primitive cell (4 atoms): 11 s on 32 vCPUs (AMD EPYC).", "r²SCAN band edges, in the primitive cell, 2 runs (4 atoms): 6 to 9 s each on 32 vCPUs (AMD EPYC).", "HSE06 relaxation, in the main cell, 11 runs: 6 to 16 s each on one H100.", "r²SCAN relaxation, in the large cell: 58 s on 32 vCPUs (AMD EPYC).", "r²SCAN relaxation, in the large cell, 2 runs: 7 s each on one H100."]}